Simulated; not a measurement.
{"material": "amorphous SiO₂/largely crystalline HfO₂ with an oxide layer of 50% Be and 50% Ho, at 10.9×10¹⁴ cations/cm²", "family": "thinner and thicker dipole layers between amorphous silica and largely crystalline hafnia", "design": {"dopant": "Ho", "codopant": "Be", "share": 50, "cations": 12}, "added_cations_1e14_per_cm2": {"Be": 5.44, "Ho": 5.44}, "method": "Learned potentials made this structure. NEP89 quenched the two films, and PET-MAD relaxed them, and then, with every mass set to 25 u, melted the middle of the stack at 5000 K, held it at 3200 K for 4.5 ps, cooled it to 1400 K in 9 ps and then to 100 K, and relaxed it. r²SCAN in our DFT code at 500 eV (PAW, Γ point, dipole correction) then relaxed it for up to 12 steps, towards 0.12 eV/Å. Atoms tagged 0 stayed where the potentials put them, and those tagged 2 moved as one body. The undoped stacks' and crystalline oxides' values were calculated beforehand in our DFT code, with the same PAW files. A threshold shift is the vacuum step of a blank, which is the same stack with a layer of HfO₂, less this stack's. The learned potential is poor for open 4f shells, so it melted Y in place of Ho, and only the DFT relaxation tells the two apart. There Ho is trivalent, with its 4f electrons held in the core, so their levels are left out of the gap. The blank's layer has as many cations as this one. What HSE06 adds to the blank is taken from a blank with eight. No cell was tested for whether bonds still join the silica to the hafnia.", "check_against_measurements": "At this dose the method failed its check. With La, Al and Y, mean shifts from the blank were 0.37 V off, where predicting no shift gives 0.29, though the three came out in the measured order. From the stack with no layer, which wasn't the check's zero, they were 0.20 V off. The measured values were interpolated or scaled from other doses, and the other elements and quantities are unchecked at this one. No measured shift was compared for Be. No measured shift was compared for Ho.", "limits": "There is no silicon channel, gate metal or fixed charge, and the layer was put at the interface by hand. The potentials have no explicit long-range electrostatics. PET-MAD's energies favour large dipoles more than r²SCAN's do, so it probably exaggerates differences between layers. The slab's free faces can set its gap. The melt's height is fixed by an assumed volume for each oxide, which the added thickness mostly repeats.", "note": "This is one small glass. Its step scatters from glass to glass by 0.6 to 1.2 V, depending on the layer, so only the mean of many is a prediction. A state's shares are as our DFT code divides it among the atoms, and another division would give other shares.", "caution": "Some of these results are doubtful; see the notes after them.", "zero_of_the_shifts": "The blank only adds HfO₂ to HfO₂, which should shift nothing, yet its vacuum step lies 0.41 ± 0.05 V from that of the stack with no layer, for an unknown cause. So the zero of these shifts is unsure by about that much, and those from the blank were mostly more negative than the measured ones. This layer's mean shift is negative from the blank and positive from the stack with no layer, so the calculation doesn't show which way it moves a threshold.", "threshold_shift_of_all_cells_V": {"mean": -0.375, "standard_error": 0.075, "cells": 128, "mean_from_the_stack_with_no_layer": 0.035}, "r2SCAN": {"vacuum_step_hafnia_less_silica_eV": -1.252, "slab_gap_eV": 4.138, "highest_filled_state_shares": {"O": 0.94, "Si": 0.01, "Hf": 0.01, "Be": 0.02, "Ho": 0.02}, "lowest_empty_state_shares": {"O": 0.45, "Si": 0.0, "Hf": 0.46, "Be": 0.01, "Ho": 0.07}, "threshold_shift_V": -0.105, "largest_force_left_eV_per_angstrom": 0.302, "dopants": {"Be": {"effective_coordination_number": 3.23, "oxygen_bond_angstrom": 1.585, "share_of_its_oxygens_on_Si": 0.47, "share_of_its_oxygens_on_Hf": 0.47}, "Ho": {"effective_coordination_number": 5.71, "oxygen_bond_angstrom": 2.265, "share_of_its_oxygens_on_Si": 0.38, "share_of_its_oxygens_on_Hf": 0.66}}, "Si_O_Si_bridges": 41, "oxygens_on_one_Si": 14, "O_O_bonds": 0}, "structure_from_the_learned_potentials": {"cell_angstrom": [10.5, 10.5, 29.0], "elements": "O Si O Si O O O Si Si Si Si O O O O O O O Si O O O O O O O O Si Si O O O Si Si Si Si O O O O O Si O Si Si O O Si O O O Si Si Si O O Si O O O O O O O O O O Si Si O O Si O O O O Hf O Hf O Hf O O O O O O O Hf O O O O Hf O Hf Hf Hf Hf Hf O O O O O O O O Hf Hf O O O O O O O O Hf Hf O O Hf O Hf O O Hf O Hf O Hf O O Hf O Hf O Hf Hf O Hf O O O O O O O O O O Be Be Be Be O O O Ho O O Ho Ho Ho O Be Ho Be O Ho", "tags": "111000110111011110001100110111010010110011110001111000000001000001000001122112111111121221121221221122221211112111222112122222222112112122121122111111111111111111111111111", "positions_angstrom": [[3.816, 6.669, 14.044], [1.832, 1.511, 11.936], [6.911, 2.338, 10.199], [8.991, 2.382, 6.322], [5.299, 9.043, 7.221], [9.316, 6.219, 5.236], [1.322, 4.933, 14.169], [9.412, 0.619, 11.274], [4.609, 7.704, 7.804], [1.688, 4.554, 12.618], [7.181, 2.592, 11.797], [1.931, 9.611, 9.677], [9.418, 9.768, 7.583], [9.25, 9.799, 12.231], [6.952, 5.643, 9.678], [2.947, 5.34, 12.106], [6.201, 1.974, 12.96], [3.86, 3.095, 8.109], [1.38, 1.75, 6.681], [6.755, 5.609, 5.228], [1.871, 2.957, 12.598], [4.906, 7.562, 9.4], [10.026, 8.776, 5.235], [5.055, 3.831, 5.969], [8.518, 1.664, 12.177], [8.821, 0.694, 9.779], [8.08, 2.36, 7.676], [5.439, 6.151, 10.129], [0.749, 5.422, 10.134], [1.172, 8.459, 12.027], [10.437, 7.407, 7.433], [7.503, 4.123, 12.13], [5.292, 5.45, 5.902], [2.692, 6.386, 6.253], [2.516, 0.586, 9.304], [8.342, 5.941, 8.862], [5.375, 6.294, 11.73], [9.744, 5.493, 9.531], [0.071, 2.704, 6.594], [8.96, 0.892, 5.617], [4.317, 5.096, 9.567], [1.44, 0.435, 14.637], [1.768, 4.295, 9.537], [1.2, 8.385, 10.418], [9.948, 10.167, 6.085], [8.339, 5.241, 7.421], [8.464, 3.611, 5.403], [7.61, 1.463, 8.984], [6.636, 9.528, 15.692], [0.412, 1.144, 11.256], [2.14, 0.516, 13.173], [4.161, 2.634, 6.587], [5.199, 0.071, 7.736], [8.218, 5.172, 5.802], [0.951, 0.298, 6.082], [2.693, 2.35, 5.915], [10.4, 7.28, 5.803], [2.547, 5.174, 7.346], [3.906, 0.121, 8.714], [10.168, 8.637, 9.909], [8.208, 7.57, 8.702], [5.4, 6.366, 7.269], [3.919, 6.022, 5.219], [6.625, 0.3, 8.443], [1.715, 1.569, 8.244], [2.837, 1.38, 10.687], [4.995, 1.237, 6.61], [9.597, 8.398, 8.433], [3.162, 4.442, 8.674], [3.12, 7.67, 7.147], [1.366, 6.71, 5.401], [5.451, 8.77, 16.506], [4.116, 9.669, 16.381], [1.89, 9.837, 23.777], [1.891, 6.339, 23.781], [0.31, 2.602, 16.617], [1.476, 6.217, 17.999], [1.888, 2.837, 23.778], [8.039, 9.951, 17.285], [9.823, 0.45, 17.495], [6.888, 1.229, 19.64], [2.988, 9.67, 19.287], [1.459, 9.382, 15.107], [8.562, 7.952, 17.628], [6.609, 0.96, 17.736], [4.295, 4.589, 21.768], [0.232, 6.444, 16.018], [9.545, 4.595, 21.767], [3.041, 8.088, 23.353], [1.53, 1.071, 18.688], [0.172, 9.727, 20.191], [9.548, 8.087, 21.768], [2.983, 3.12, 19.306], [3.037, 1.088, 23.35], [6.816, 1.09, 21.964], [7.358, 4.884, 13.952], [0.455, 9.837, 22.248], [5.706, 6.339, 22.252], [9.146, 7.537, 15.478], [9.656, 7.919, 19.572], [9.542, 1.094, 21.765], [1.57, 4.589, 21.963], [9.581, 9.841, 23.716], [9.579, 2.842, 23.718], [8.281, 10.212, 19.407], [9.583, 6.339, 23.723], [0.439, 5.009, 11.677], [3.091, 6.137, 19.206], [3.588, 1.028, 19.679], [9.488, 4.419, 19.655], [6.82, 4.59, 21.962], [5.506, 2.701, 20.114], [10.357, 4.821, 17.895], [5.671, 4.091, 14.602], [4.291, 1.089, 21.768], [7.142, 6.339, 23.781], [4.332, 9.84, 23.725], [5.432, 10.263, 20.142], [0.137, 4.403, 15.764], [8.287, 1.09, 23.349], [8.905, 4.151, 14.886], [4.332, 6.336, 23.721], [8.291, 8.088, 23.352], [1.575, 8.088, 21.962], [3.038, 4.587, 23.352], [7.139, 2.841, 23.779], [6.822, 8.088, 21.964], [5.702, 2.84, 22.251], [7.141, 9.838, 23.778], [10.102, 1.031, 19.478], [0.634, 8.039, 18.229], [5.703, 9.838, 22.253], [5.604, 6.285, 20.077], [8.412, 2.602, 19.407], [0.452, 2.839, 22.249], [3.947, 1.397, 17.728], [8.289, 4.59, 23.351], [1.566, 1.088, 21.961], [2.204, 2.527, 17.447], [0.454, 6.34, 22.252], [0.297, 2.884, 20.177], [4.375, 4.58, 19.549], [4.297, 8.094, 21.771], [4.329, 2.838, 23.72], [2.61, 7.221, 16.639], [7.552, 6.589, 14.899], [5.313, 4.793, 17.803], [2.452, 1.15, 15.78], [5.417, 7.171, 16.32], [6.01, 8.679, 18.087], [1.525, 6.863, 9.949], [8.364, 6.133, 19.53], [5.571, 2.543, 14.27], [4.122, 6.152, 12.612], [9.796, 1.433, 16.165], [10.224, 8.612, 12.59], [0.331, 6.279, 20.076], [10.43, 1.029, 14.669], [10.006, 7.618, 13.701], [8.117, 0.274, 14.078], [8.105, 1.487, 15.837], [5.33, 1.61, 15.472], [6.759, 6.473, 18.116], [1.965, 9.515, 17.308], [4.167, 5.528, 15.858], [2.278, 4.478, 16.794], [4.161, 0.793, 16.235], [4.378, 8.136, 19.598], [6.62, 1.568, 16.331], [9.077, 9.472, 15.511], [1.772, 7.337, 14.332]]}, "structure_after_r2SCAN": {"cell_angstrom": [10.5, 10.5, 29.0], "elements": "O Si O Si O O O Si Si Si Si O O O O O O O Si O O O O O O O O Si Si O O O Si Si Si Si O O O O O Si O Si Si O O Si O O O Si Si Si O O Si O O O O O O O O O O Si Si O O Si O O O O Hf O Hf O Hf O O O O O O O Hf O O O O Hf O Hf Hf Hf Hf Hf O O O O O O O O Hf Hf O O O O O O O O Hf Hf O O Hf O Hf O O Hf O Hf O Hf O O Hf O Hf O Hf Hf O Hf O O O O O O O O O O Be Be Be Be O O O Ho O O Ho Ho Ho O Be Ho Be O Ho", "tags": "111000110111011110001100110111010010110011110001111000000001000001000001122112111111121221121221221122221211112111222112122222222112112122121122111111111111111111111111111", "positions_angstrom": [[3.563, 6.926, 13.827], [1.74, 1.631, 11.861], [6.878, 2.46, 10.118], [8.991, 2.382, 6.322], [5.299, 9.043, 7.221], [9.316, 6.219, 5.236], [1.177, 5.137, 14.107], [9.376, 0.78, 11.217], [4.609, 7.704, 7.804], [1.652, 4.622, 12.636], [7.154, 2.798, 11.709], [1.914, 9.66, 9.654], [9.418, 9.768, 7.583], [9.24, 9.964, 12.154], [6.945, 5.653, 9.672], [3.076, 5.08, 12.127], [6.09, 2.277, 12.82], [3.86, 3.095, 8.109], [1.38, 1.75, 6.681], [6.755, 5.609, 5.228], [1.663, 3.012, 12.643], [4.902, 7.557, 9.413], [10.026, 8.776, 5.235], [5.055, 3.831, 5.969], [8.44, 1.811, 12.088], [8.774, 0.74, 9.738], [8.08, 2.36, 7.676], [5.44, 6.141, 10.105], [0.771, 5.48, 10.094], [1.17, 8.546, 11.988], [10.437, 7.407, 7.433], [7.567, 4.315, 12.011], [5.292, 5.45, 5.902], [2.692, 6.386, 6.253], [2.525, 0.624, 9.309], [8.342, 5.941, 8.862], [5.399, 6.236, 11.752], [9.756, 5.51, 9.508], [0.071, 2.704, 6.594], [8.96, 0.892, 5.617], [4.318, 5.097, 9.571], [1.192, 0.653, 14.472], [1.768, 4.318, 9.529], [1.212, 8.424, 10.393], [9.948, 10.167, 6.085], [8.339, 5.241, 7.421], [8.464, 3.611, 5.403], [7.569, 1.504, 8.968], [6.371, 9.9, 15.504], [0.355, 1.334, 11.087], [1.973, 0.568, 13.045], [4.161, 2.634, 6.587], [5.199, 0.071, 7.736], [8.218, 5.172, 5.802], [0.951, 0.298, 6.082], [2.693, 2.35, 5.915], [10.4, 7.28, 5.803], [2.547, 5.174, 7.346], [3.906, 0.121, 8.714], [10.169, 8.624, 9.904], [8.208, 7.57, 8.702], [5.4, 6.366, 7.269], [3.919, 6.022, 5.219], [6.625, 0.3, 8.443], [1.715, 1.569, 8.244], [2.816, 1.468, 10.67], [4.995, 1.237, 6.61], [9.597, 8.398, 8.433], [3.162, 4.442, 8.674], [3.12, 7.67, 7.147], [1.366, 6.71, 5.401], [5.197, 9.04, 16.246], [3.868, 9.966, 16.129], [1.634, 10.16, 23.523], [1.635, 6.662, 23.527], [0.0, 2.973, 16.283], [1.222, 6.534, 17.797], [1.632, 3.159, 23.524], [7.854, 10.188, 17.013], [9.583, 0.757, 17.207], [6.621, 1.501, 19.357], [2.724, 10.033, 19.113], [1.191, 9.639, 15.03], [8.252, 8.193, 17.399], [6.415, 1.234, 17.457], [4.039, 4.912, 21.514], [0.069, 6.815, 15.86], [9.289, 4.917, 21.512], [2.785, 8.41, 23.099], [1.247, 1.408, 18.422], [-0.084, 10.062, 19.939], [9.292, 8.409, 21.514], [2.709, 3.43, 19.071], [2.782, 1.41, 23.096], [6.56, 1.412, 21.71], [6.878, 5.565, 13.39], [0.199, 10.16, 21.994], [5.45, 6.661, 21.998], [8.78, 7.625, 15.068], [9.392, 8.234, 19.318], [9.286, 1.416, 21.511], [1.314, 4.912, 21.709], [9.325, 10.164, 23.462], [9.323, 3.164, 23.463], [8.035, 10.483, 19.138], [9.327, 6.661, 23.469], [0.487, 5.174, 11.648], [2.816, 6.459, 19.054], [3.343, 1.393, 19.44], [9.199, 4.717, 19.419], [6.564, 4.913, 21.708], [5.239, 2.997, 19.851], [10.076, 5.141, 17.671], [5.427, 4.546, 14.301], [4.035, 1.411, 21.513], [6.886, 6.661, 23.526], [4.076, 10.162, 23.471], [5.194, 10.571, 19.888], [-0.25, 4.834, 15.567], [8.031, 1.412, 23.095], [8.456, 5.328, 14.833], [4.076, 6.659, 23.467], [8.035, 8.411, 23.098], [1.319, 8.411, 21.708], [2.782, 4.909, 23.098], [6.883, 3.163, 23.525], [6.566, 8.41, 21.709], [5.446, 3.163, 21.997], [6.885, 10.16, 23.524], [9.837, 1.347, 19.219], [0.39, 8.383, 18.012], [5.447, 10.16, 21.998], [5.331, 6.613, 19.854], [8.146, 2.9, 19.16], [0.196, 3.162, 21.994], [3.675, 1.714, 17.487], [8.033, 4.912, 23.097], [1.31, 1.411, 21.707], [1.905, 2.859, 17.178], [0.198, 6.662, 21.998], [0.033, 3.207, 19.92], [4.087, 4.898, 19.324], [4.041, 8.417, 21.516], [4.073, 3.161, 23.466], [2.501, 7.526, 16.522], [7.239, 7.418, 13.833], [5.037, 5.152, 17.591], [2.173, 1.452, 15.57], [5.378, 7.44, 15.94], [5.616, 8.89, 17.862], [1.575, 6.91, 9.909], [8.097, 6.435, 19.341], [5.407, 2.95, 14.068], [3.994, 6.177, 12.581], [9.547, 1.734, 15.866], [10.177, 8.755, 12.444], [0.076, 6.598, 19.826], [10.185, 1.231, 14.433], [9.937, 7.741, 13.513], [7.884, 0.386, 13.862], [7.881, 1.756, 15.502], [5.075, 2.006, 15.254], [6.481, 6.805, 17.959], [1.71, 9.893, 17.169], [3.943, 5.847, 15.701], [2.043, 4.822, 16.667], [3.932, 1.116, 16.009], [4.029, 8.424, 19.359], [6.398, 1.807, 16.035], [8.816, 9.577, 15.255], [1.569, 7.635, 14.29]]}, "notes_on_the_results": {"known_limit": "Where our DFT code holds a lanthanide's 4f shell in the core, it uses pslibrary's PAW files with an added f projector. That projector was set by agreement with VASP, so a repeat in VASP isn't wholly independent. "}, "run_times": ["melt and quench of 2 cells with the learned potential PET-MAD, 64 runs (171 atoms): 2,297 to 5,352 s each on 4 vCPUs (AMD EPYC, Intel Xeon).", "r²SCAN relaxation in our DFT code, 128 runs (171 atoms): 134 to 730 s each on 16 vCPUs (AMD EPYC, Intel Xeon).", "HSE06 single point in our DFT code, 4 runs (171 atoms): 404 to 484 s each on 16 vCPUs (AMD EPYC)."]}